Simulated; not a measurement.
{"formula": "KTiPSe5", "space_group": "C2/m", "property": "band gap under pressure", "method": {"name": "r²SCAN+rVV10, from cells of slightly less and more volume with the shape and atoms relaxed, at 0 K", "program": "dft", "known_error": "In our tests of r²SCAN on nine mostly stiff crystals without moments, the gap's dE/d ln V was on average 1.0 eV from the measured one and its dE/dP 7 meV per GPa, though a soft crystal's error per GPa can be many times that."}, "caution": "The crystal's structure or ground state is in some doubt; see the notes after the results.", "values": {"gap_slope_with_pressure_meV_per_GPa": -65.8, "gap_slope_with_log_volume_eV": 1.22, "least_direct_gap_slope_with_log_volume_eV": 2.02, "hydrostatic_bulk_modulus_GPa": 18.5}, "structure": {"cell": {"a": 18.388, "b": 7.361, "c": 6.582, "beta": 98.51}, "sites": [["K", "4i", 0.229, 0, 0.2269], ["Ti", "4g", 0, 0.2243, 0], ["P", "4i", 0.3631, 0, 0.7822], ["Se", "4i", 0.0622, 0, 0.8162], ["Se", "4i", 0.2447, 0, 0.7362], ["Se", "4i", 0.4143, 0, 0.1137], ["Se", "8j", 0.0861, 0.2591, 0.3412]], "relaxed_in": "r²SCAN+rVV10", "starting_structure": "a calculated one from the Materials Project"}, "ground_state": {"method": "r²SCAN+rVV10", "program": "dft", "energy_above_hull_meV_per_atom": 0, "band_gap_eV": 1.05, "magnetic_order": "none"}, "notes_on_the_results": {"notes": ["With 2% less and more volume (steps of 0.02 in ln V), and the shape and atoms relaxed, the pressure changes by +0.40 and −0.34 GPa, which is a bulk modulus of 18.5 GPa. Each 1% of volume changes a by 0.30%, b by 0.23% and c by 0.46%, and the angles too.", "The r²SCAN+rVV10 gap changes by −24 meV when squeezed and by +24 meV when stretched, so dE/d ln V is 1.22 eV and dE/dP is −65.8 meV per GPa.", "The least direct gap changes by −44 meV when squeezed and by +37 meV when stretched, so its dE/d ln V is 2.02 eV and its dE/dP is −109.2 meV per GPa.", "The remaining notes are on the crystal's structure and ground state.", "At its size, the gap in r²SCAN+rVV10 is typically 20 to 40% too narrow, by our tests, and can be under half the real one."]}, "run_times": {"this_property": ["r²SCAN+rVV10 relaxation in a fixed cell, 9 runs (16 atoms, 90 k-points): from 15 s (1 step) to 47 s (6 steps) on 16 vCPUs, summing to 4.4 min.", "r²SCAN+rVV10 single point with band energies, 3 runs (16 atoms, 24 k-points, bands at 35 k-points): 10 to 11 s each on 16 vCPUs (AMD EPYC), summing to 31 s.", "Together these used 79 vCPU-minutes."]}}